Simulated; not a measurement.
{"title": "Selective deposition: HfCp₂Me₂ [bis(cyclopentadienyl)dimethylhafnium] on a layer of the inhibitor BuPO₃H₂ [butylphosphonic acid] on amorphous SiO₂ with 4.1 OH per nm²", "layer": {"each_molecule_binds_by": "BuPO₃H₂ + OH* → PC₄H₁₀O₃* + H₂O", "molecules_in_the_full_cell": 5, "molecules_per_nm2": 3.4, "note": "The layer is taken as given here, whether or not it would form and last at a process's temperature."}, "notation": "A star marks what is bound to the surface, and an inhibitor's group is written as its formula in square brackets.", "series": [{"series": "Selective deposition: HfCp₂Me₂ [bis(cyclopentadienyl)dimethylhafnium] on a layer of BuPO₃H₂ [butylphosphonic acid] on each surface", "what_changes": "the surface"}, {"series": "Selective deposition: each precursor on a layer of BuPO₃H₂ [butylphosphonic acid] on amorphous SiO₂ with 4.1 OH per nm²", "what_changes": "the precursor"}, {"series": "Selective deposition: HfCp₂Me₂ [bis(cyclopentadienyl)dimethylhafnium] on a layer of each inhibitor on amorphous SiO₂ with 4.1 OH per nm²", "what_changes": "the inhibitor"}], "method": {"slab": "The slab was cut from a glass that the learned potential PET-MAD-S 1.6 quenched from the melt, and that r²SCAN+rVV10 relaxed to zero stress. Its lower part is held, and the cut bonds there are capped with H or OH. That potential chose which silanols to condense, and annealed the top, and r²SCAN+rVV10 then chose among several forms. Learned potentials proposed the layer's packing. For this record DFT relaxed all but the 34 held atoms of the slab's 181 (Si₂₉P₅C₂₀H₅₇O₇₀), in a periodic cell of 12.05 by 12.04 Å at 91° (1.45 nm²) that is 32.5 Å high. Those atoms and that height are the full layer's.", "dft": "Plane-wave PAW DFT in our DFT code, with a cutoff of 540 eV (around which the plane waves fade out), the Γ point alone, Gaussian smearing of 0.01 eV and a dipole correction. Each gas is one molecule in a box, at the same cutoff. Structures were converged on r²SCAN+rVV10's own forces, to 0.05 eV/Å, or at worst 0.1, unless a doubt says otherwise, by our optimiser, in which a learned potential only chooses the next point. Each energy is then a single point with a search for lower electronic states, magnetic ones included. The values in HSE06-D3(BJ), optB88-vdW, rev-vdW-DF2 and ωB97M-V are such single points on r²SCAN+rVV10's structures, and not those methods' own minima or saddles. VASP 6.6.1 repeated r²SCAN+rVV10's single points, with its own PAW datasets and a cutoff of 600 eV.", "search": "The structures were proposed by the potential PET-MAD (PET-MAD-S 1.6, learned from r²SCAN without spin), with D3(BJ) added. For binding, the whole precursor was dropped on the layer from up to 28 starts, and the lowest were briefly annealed with the layer. A reaction's own start counts as bound too, unless the potential's way in to it has a hump that would hinder it. A lower start behind such a hump is noted, or listed as a reaction if it binds by over 1.8 eV. Each search's energies count from the lowest, in DFT, of a few forms of the layer alone, among them any lower one that it had itself made. These reactions were searched, unless a note says otherwise: the sort that is fastest on the clean face and up to two others, at the roomiest places that the layer leaves, and the likeliest of a few sorts of attack on the inhibitor. For each, the precursor was lowered into the layer from up to 28 starts, held with its bonds half made, and annealed. The lowest structures were climbed to saddles, or scanned along those bonds. Where the top was low, the precursor was also drawn back out by stages, to look for a higher point on its way in. DFT then converged the best path's top and its products, but didn't follow the path between them. A saddle has a negative curvature in DFT along the reacting bonds, and may have soft unstable motions besides. Where none was reached, the top is a structure that springs held, without the springs' energy, which can lie above or below the true saddle. Where the way in has a top too, the values are for the one whose free energy at 500 K is estimated to be higher, and each rate takes whichever is higher by its own method and temperature. A second learned potential also annealed some of the best structures, and its structure is used where DFT found that clearly lower. A lower pose or path, or another reaction altogether, may exist.", "states": "All of these are r²SCAN+rVV10's, unless a key names another method. An atom's number is its place in the cell, and a bonded neighbour is any atom within about 1.3 times the sum of the covalent radii, which at a saddle can be a mere contact. Energies count from the surface before the step, with any arriving gas far away. A slab's gap and edges are those of the whole thin slab at its k-points, surface states and underside included, so they aren't the material's own. The dipole is the whole cell's, and is positive where its positive end is on top. The room above a site is the mean distance to the inhibitors' nearest heavy atom from points 1.5, 3 and 4.5 Å above it, each counted up to 6 Å. Positions are those of the precursor and the atoms that hold it, with the vacuum along +z.", "rates": "Rates are by transition-state theory, from each named method's energies on r²SCAN+rVV10's structures, with a value for each temperature. The spread is the range of the methods' logarithms. rev-vdW-DF2 and optB88-vdW are close kin, so their agreement shows little. Gases are ideal, with their translation, rigid rotation, symmetry number and spin. Calculated vibrations are r²SCAN+rVV10's harmonic ones, of the whole molecule and of the surface's light atoms that it engages. A small imaginary one counts as real, and any under 50 cm⁻¹ is raised to that. Estimated vibrations come from a rule of ours, which turns a gas's rigid motions into soft vibrations and is fitted to calculated ones, so their prefactors are only typical ones. On 919 calculated states, most of them outside that fit, it misses the free energy's thermal part by 12% on average (about 13-fold in a rate at 280 °C), and by far more with bulky ligands, so it's shifted to match a like calculated state where there is one. For a bulky precursor that is bonded or reacting on an insulator's layer, that shift instead comes from fits of ours to how tightly its structure is held, made on about 4,000 calculated states. With each face left out in turn, they miss those states' thermal part by 5% on average (about threefold in a rate at 250 °C). They're less sure in the most crowded states, and at a top that is no saddle. Every site is taken to cover 0.2 nm², to match the calculated one, to ignore its neighbours and to trap each molecule that strikes it while it's empty. Desorption follows from that by detailed balance. “At once” marks a constant over kT/h, about 10¹³ s⁻¹, where this theory fails and no spread is given. A reaction's rate is how fast an unreacted site is converted for good, if that were its only reaction. A product can fall back until its by-product leaves, or until a further step uses it up, which is assumed to take a second. Only the time that a site spends unreacted is counted, so a rate can exceed that step's. The rate includes the wait for a molecule, so it can't exceed the collisions, and methods that all reach that limit may still differ on the barrier. Tunnelling, other conformers and a weakly bound molecule's free gliding are left out, so the spread isn't the whole error. These are single steps on an ideal face, and not rates of growth."}, "known_errors": ["This method's transition states missed our check against measurements: r²SCAN+rVV10 put 18 of 19, mostly of small molecules on silicon and metals, lower against the gas than experiments do, and was off by 0.38 eV on average (76% of their mean size, or 3.7 decades in a rate at 250 °C), and rev-vdW-DF2 by 0.30 eV (59%). A second check judged r²SCAN+rVV10's mean errors by pass marks that we fixed beforehand. Its measurements are mostly of small molecules, and its desorptions mostly of weakly bound ones, near 200 K. The 55 free-energy barriers to desorption from metals were 22% off, mostly too high, which passes, but is no better than guessing one value for all (rev-vdW-DF2 was 30% off, mostly too low, and misses). Without Au and Ag r²SCAN+rVV10's error is 32%, which would miss. The 31 on bare oxides and graphite were 18% off, which passes (rev-vdW-DF2 was 29% off, and misses). The 20 prefactors of desorption were 1.5 decades off, mostly too high, which only just passes, but is no better than guessing one value for all. The 16 free-energy barriers to a first reaction on metals were 26% off, mostly too low, which misses (rev-vdW-DF2 was 26% off, mostly too low, and misses). The 14 free-energy barriers to a layer's decomposition on metals were 51% off, mostly too high, which misses, and is no better than guessing one value for all (rev-vdW-DF2 was 50% off, and misses). The worst was four times too high, in a perfect layer that left its fragments no free site, and 3 more layers gave no value. The 10 chances that a precursor reacts at a collision were 4.2 decades off, too high in 8, which misses, and is no better than guessing one value for all (rev-vdW-DF2 was 4.0 decades off, too high in 8, and misses). About half of those references are our estimates from the dose that saturates a face, whereas the calculation is for its best site. The 12 chances that H₂ or CH₄ reacts at a collision with a metal were 1.6 decades off, too high in 12, which passes (rev-vdW-DF2 was 1.0 decades off, too high in 10, and passes). The 43 full layers' densities were 27% off, which misses. On metals the outcome was right for 42 of 43 molecules that react on heating, and 18 of 27 that leave whole, which misses. Another 5 of its slowest cases hadn't ended. No rate was checked for a precursor of Mo, Ru or Hf, on a native oxide, or for any precursor on a layer.", "The layer is one packing in a small periodic cell, on an ideal slab, and a missing molecule repeats in every cell. A real layer has a range of gaps, and boundaries and dirt, and can spread aside to make room. A co-reactant can also change it, as by hydrolysing a silane's remaining ligands. So these numbers don't say whether a real film grows. No barrier in a layer has been checked against a measurement.", "Forty cases on layers were searched again, from another seed and with twice the effort. In r²SCAN+rVV10, 76 bound states moved by 0.06 eV on average (5% of the binding), and three were lower by 0.2 to 0.9 eV. 126 reactions' tops moved by 0.15 eV (13% of their mean distance from the gas's level): 12 were lower by 0.2 to 1.3 eV, and 14 higher by 0.2 to 1.0. So the fastest rate at 250 °C moved over a hundredfold on 17 of 75 faces. Both searches share their potentials and their rules for sites, and can miss the same path.", "Outside the rates, energies are electronic ones, extrapolated to no smearing, with no zero-point, thermal or entropy terms and no spin–orbit coupling. They hold for this slab and coverage, and the slab's size wasn't varied for this case.", "These are calculated steps on ideal slabs, and no forecast of whether or where a film grows, even where the methods agree. A rule that we built on such steps called 22 of 50 published cases of selective deposition rightly (44%), where always saying “no selectivity” gets 25.", "The SiO₂ slab isn't in its lowest form. The values here count from the slab as it was prepared, unless they say otherwise."], "doubts": ["This is one patch of 1.5 nm² of one glass, whose sites differ from each other and from other patches'. It has strained small rings, and hollows about 5 Å deep."], "on_the_full_layer": {"the_layer_alone": {"room_above_the_roomiest_site_Å": 3.1, "gap_eV": {"r²SCAN+rVV10": 5.39, "HSE06-D3(BJ)": 6.38}, "band_edges_from_the_vacuum_eV": {"r²SCAN+rVV10": {"highest_filled": -7.12, "lowest_empty": -1.73}, "HSE06-D3(BJ)": {"highest_filled": -7.87, "lowest_empty": -1.49}}, "dipole_e_Å": -0.38}, "binding": {"value": {"quantity": "adsorption energy of the whole precursor, which is negative where it binds", "eV": {"r²SCAN+rVV10": -0.83, "HSE06-D3(BJ)": -0.85, "optB88-vdW": -1.1, "rev-vdW-DF2": -0.77, "ωB97M-V": -0.98, "r²SCAN+rVV10 in VASP": -0.85}, "agreement": "The slab's 5 methods with dispersion agree on the sign, and span 0.33 eV, or 40% of r²SCAN+rVV10's value."}, "held_by": "no bond or hydrogen bond, going by distances", "shortest_distances_Å": {"its H to an inhibitor's O": 2.42}, "height_of_its_Hf_above_the_undisturbed_layer's_highest_heavy_atom_Å": 0.5, "bader_charge_of_the_bound_molecule_e": 0.02}, "reactions": [{"sort": "exchange of its Me with the face's O–H", "equation": "O–H* + HfCp₂Me₂ → O–Hf(C₅H₅)₂Me* + CH₄"}, {"sort": "an attack at the inhibitor's own O–H", "equation": "[C₄H₉O₃P]H* + HfCp₂Me₂ → [C₄H₉O₃P]Hf(C₅H₅)₂Me* + CH₄"}], "not_searched": ["The clean face's reaction O–H* + HfCp₂Me₂ → O–Hf(C₅H₅)Me₂* + CpH wasn't searched here."], "rates": {"celsius": [150, 250, 350], "gas_pressure_Pa": 10, "log10_collisions_with_a_site_per_second": [4.1, 4.1, 4.1], "the_whole_molecule": {"vibrations": "estimated", "entropy_of_adsorption_J_per_mol_K_at_250_C_and_1_bar": -190, "desorption": {"log10_prefactor_per_second_at_250_C": 17.8, "arrhenius_activation_energy_eV_at_250_C": {"r²SCAN+rVV10": 0.61, "rev-vdW-DF2": 0.55, "optB88-vdW": 0.88, "HSE06-D3(BJ)": 0.63, "ωB97M-V": 0.76}, "log10_rate_constant_per_second": {"r²SCAN+rVV10": [10.5, 11.9, 12.8], "rev-vdW-DF2": [11.2, 12.5, "at once"], "optB88-vdW": [7.3, 9.3, 10.7], "HSE06-D3(BJ)": [10.3, 11.7, 12.7], "ωB97M-V": [8.7, 10.5, 11.6], "spread": [3.9, 3.2, null]}}, "log10_share_of_sites_taken_if_it_did_not_react": {"r²SCAN+rVV10": [-6.4, -7.8, -8.8], "rev-vdW-DF2": [-7.1, -8.4, -9.3], "optB88-vdW": [-3.2, -5.2, -6.6], "HSE06-D3(BJ)": [-6.1, -7.6, -8.6], "ωB97M-V": [-4.6, -6.4, -7.6], "spread": [3.9, 3.2, 2.7]}}, "reactions": [{"equation": "O–H* + HfCp₂Me₂ → O–Hf(C₅H₅)₂Me* + CH₄"}, {"equation": "[C₄H₉O₃P]H* + HfCp₂Me₂ → [C₄H₉O₃P]Hf(C₅H₅)₂Me* + CH₄, where the inhibitor's group is in square brackets", "vibrations": "calculated and estimated", "over_its_transition_state_from_the_bound_molecule": {"log10_prefactor_per_second_at_250_C": 12.3, "arrhenius_activation_energy_eV_at_250_C": {"r²SCAN+rVV10": 0.51, "rev-vdW-DF2": 0.52, "optB88-vdW": 0.51, "HSE06-D3(BJ)": 0.55, "ωB97M-V": 0.62}, "log10_rate_constant_per_second": {"r²SCAN+rVV10": [6.3, 7.4, 8.2], "rev-vdW-DF2": [6.1, 7.3, 8.1], "optB88-vdW": [6.2, 7.4, 8.2], "HSE06-D3(BJ)": [5.8, 7.0, 7.9], "ωB97M-V": [4.9, 6.3, 7.3], "spread": [1.4, 1.1, 0.9]}}, "log10_reverse_rate_constant_per_second": {"r²SCAN+rVV10": [-7.7, -3.6, -0.9], "rev-vdW-DF2": [-5.7, -2.1, 0.4], "optB88-vdW": [-7.8, -3.8, -1.0], "HSE06-D3(BJ)": [-7.4, -3.4, -0.7], "ωB97M-V": [-10.3, -5.7, -2.7], "spread": [4.6, 3.6, 3.1]}, "log10_chance_that_a_colliding_molecule_reacts_before_it_leaves": {"r²SCAN+rVV10": [-4.2, -4.5, -4.6], "rev-vdW-DF2": [-5.1, -5.2, -5.2], "optB88-vdW": [-1.1, -1.9, -2.5], "HSE06-D3(BJ)": [-4.5, -4.7, -4.8], "ωB97M-V": [-3.8, -4.1, -4.3], "spread": [4.0, 3.3, 2.7]}, "log10_rate_per_site_per_second_if_it_were_the_only_reaction": {"r²SCAN+rVV10": [-0.1, -0.4, -0.6], "rev-vdW-DF2": [-1.0, -1.1, -1.2], "optB88-vdW": [3.0, 2.2, 1.6], "HSE06-D3(BJ)": [-0.3, -0.6, -0.7], "ωB97M-V": [0.3, 0.0, -0.3], "spread": [4.0, 3.3, 2.8]}}]}}, "on_the_layer_with_one_molecule_missing": {"the_layer_alone": {"room_above_the_roomiest_site_Å": 3.3, "gap_eV": {"r²SCAN+rVV10": 5.56, "HSE06-D3(BJ)": 6.59}, "band_edges_from_the_vacuum_eV": {"r²SCAN+rVV10": {"highest_filled": -7.27, "lowest_empty": -1.71}, "HSE06-D3(BJ)": {"highest_filled": -8.05, "lowest_empty": -1.47}}, "dipole_e_Å": -0.33}, "binding": {"value": {"quantity": "adsorption energy of the whole precursor, which is negative where it binds", "eV": {"r²SCAN+rVV10": -0.8, "HSE06-D3(BJ)": -0.91, "optB88-vdW": -1.14, "rev-vdW-DF2": -0.76, "ωB97M-V": -0.93, "r²SCAN+rVV10 in VASP": -0.81}, "agreement": "The slab's 5 methods with dispersion agree on the sign, and span 0.38 eV, or 47% of r²SCAN+rVV10's value."}, "held_by": "no bond or hydrogen bond, going by distances", "shortest_distances_Å": {"its H to an inhibitor's O": 2.43}, "height_of_its_Hf_above_the_undisturbed_layer's_highest_heavy_atom_Å": -0.3, "bader_charge_of_the_bound_molecule_e": 0.01}, "reactions": [{"sort": "exchange of its Me with the face's O–H", "equation": "O–H* + HfCp₂Me₂ → O–Hf(C₅H₅)₂Me* + CH₄"}, {"sort": "an attack at the inhibitor's own O–H", "equation": "[C₄H₉O₃P]H* + HfCp₂Me₂ → [C₄H₉O₃P]Hf(C₅H₅)₂Me* + CH₄", "outcome": "DFT converged a saddle, which in the learned potential leads from the whole precursor to the products. On the way in between the inhibitors, the potential found no hump that lay above both its own top of the reaction and a level 1.1 eV under the gas.", "values": [{"quantity": "energy of the saddle, from the layer and the gas apart", "eV": {"r²SCAN+rVV10": -0.14, "HSE06-D3(BJ)": -0.17, "optB88-vdW": -0.53, "rev-vdW-DF2": -0.05, "ωB97M-V": -0.28, "r²SCAN+rVV10 in VASP": -0.16}, "agreement": "The slab's 5 methods with dispersion agree on the sign, and span 0.48 eV, or 343% of r²SCAN+rVV10's value."}, {"quantity": "barrier, from the bound precursor to the saddle", "eV": {"r²SCAN+rVV10": 0.66, "HSE06-D3(BJ)": 0.74, "optB88-vdW": 0.61, "rev-vdW-DF2": 0.71, "ωB97M-V": 0.64, "r²SCAN+rVV10 in VASP": 0.65}, "agreement": "The slab's 5 methods with dispersion span 0.13 eV, or 20% of r²SCAN+rVV10's value."}, {"quantity": "reaction energy with all the products on the surface, from the layer and the gas apart", "eV": {"r²SCAN+rVV10": -2.87, "HSE06-D3(BJ)": -2.9, "optB88-vdW": -3.29, "rev-vdW-DF2": -2.7, "ωB97M-V": -3.06, "r²SCAN+rVV10 in VASP": -2.9}, "agreement": "The slab's 5 methods with dispersion agree on the sign, and span 0.59 eV, or 21% of r²SCAN+rVV10's value."}, {"quantity": "reaction energy with its last product in the gas, from the layer and the gas apart", "eV": {"r²SCAN+rVV10": -2.59, "HSE06-D3(BJ)": -2.61, "optB88-vdW": -2.89, "rev-vdW-DF2": -2.44, "ωB97M-V": -2.74, "r²SCAN+rVV10 in VASP": -2.61}, "agreement": "The slab's 5 methods with dispersion agree on the sign, and span 0.45 eV, or 17% of r²SCAN+rVV10's value."}], "states": [{"state": "the reaction's top", "energy_eV": -0.14, "lengths_Å": {"H165–C187": 1.71, "Hf166–O155": 2.45, "O155–H165": 1.01, "Hf166–C187": 2.41}, "height_of_its_Hf_above_the_undisturbed_layer's_highest_heavy_atom_Å": -2.6, "bonded_neighbours_Å": {"O155": "H165 1.01, P152 1.58, Hf166 2.45", "H165": "O155 1.01", "Hf166": "12 C at 2.30 to 2.55, O155 2.45", "C187": "H190 1.09, H188 1.09, H189 1.10, Hf166 2.41"}, "bader_charges_e": {"O155": -1.48, "H165": 0.65, "Hf166": 2.19, "C187": -0.51}, "gap_eV": {"r²SCAN+rVV10": 3.38, "HSE06-D3(BJ)": 4.12}, "dipole_e_Å": -0.39}, {"state": "the products on the surface", "energy_eV": -2.87, "lengths_Å": {"H165–C187": 1.09, "Hf166–O155": 2.01, "O155–H165": 4.44, "Hf166–C187": 4.71}, "height_of_its_Hf_above_the_undisturbed_layer's_highest_heavy_atom_Å": -2.6, "bonded_neighbours_Å": {"O155": "P152 1.53, Hf166 2.01", "H165": "C187 1.09", "Hf166": "O155 2.01, 11 C at 2.25 to 2.54", "C187": "H190 1.09, H189 1.09, H165 1.09, H188 1.09"}, "bader_charges_e": {"O155": -1.51, "H165": -0.01, "Hf166": 2.29, "C187": 0.0}, "gap_eV": {"r²SCAN+rVV10": 4.24, "HSE06-D3(BJ)": 5.02}, "dipole_e_Å": -0.18}, {"state": "the surface without what leaves", "energy_eV": -2.59, "lengths_Å": {"Hf166–O155": 2.01}, "height_of_its_Hf_above_the_undisturbed_layer's_highest_heavy_atom_Å": -2.6, "bonded_neighbours_Å": {"O155": "P152 1.53, Hf166 2.01", "Hf166": "O155 2.01, 11 C at 2.25 to 2.54"}, "bader_charges_e": {"O155": -1.51, "Hf166": 2.29}, "gap_eV": {"r²SCAN+rVV10": 4.25, "HSE06-D3(BJ)": 5.0}, "dipole_e_Å": -0.19}], "positions_Å": {"the reaction's top": "P152 7.52 2.79 17.83; O155 6.07 2.41 18.32; H165 5.26 2.39 17.71; Hf166 4.47 1.19 19.73; C167 5.70 -1.03 19.87; C168 4.69 -1.04 20.85; C169 3.44 -1.04 20.19; C170 3.68 -1.00 18.80; C171 5.08 -0.99 18.61; H172 6.76 -1.02 20.05; H173 4.84 -1.04 21.92; H174 2.47 -1.04 20.66; H175 2.93 -0.94 18.03; H176 5.58 -0.94 17.65; C177 2.20 1.88 20.38; C178 2.91 1.70 21.60; C179 3.89 2.70 21.69; C180 3.79 3.51 20.54; C181 2.74 3.02 19.74; H182 1.39 1.28 19.99; H183 2.73 0.92 22.32; H184 4.61 2.81 22.49; H185 4.43 4.35 20.29; H186 2.43 3.41 18.78; C187 3.77 1.58 17.46; H188 4.21 0.89 16.73; H189 3.75 2.57 16.97; H190 2.72 1.31 17.56; C191 6.39 1.57 20.94; H192 6.31 1.10 21.93; H193 6.57 2.63 21.11; H194 7.28 1.16 20.46"}}], "not_searched": ["The clean face's reaction O–H* + HfCp₂Me₂ → O–Hf(C₅H₅)Me₂* + CpH wasn't searched here."], "rates": {"celsius": [150, 250, 350], "gas_pressure_Pa": 10, "log10_collisions_with_a_site_per_second": [4.1, 4.1, 4.1], "the_whole_molecule": {"vibrations": "estimated", "entropy_of_adsorption_J_per_mol_K_at_250_C_and_1_bar": -190, "desorption": {"log10_prefactor_per_second_at_250_C": 17.8, "arrhenius_activation_energy_eV_at_250_C": {"r²SCAN+rVV10": 0.68, "rev-vdW-DF2": 0.65, "optB88-vdW": 1.03, "HSE06-D3(BJ)": 0.79, "ωB97M-V": 0.81}, "log10_rate_constant_per_second": {"r²SCAN+rVV10": [9.6, 11.2, 12.3], "rev-vdW-DF2": [10.0, 11.5, 12.5], "optB88-vdW": [5.5, 7.9, 9.5], "HSE06-D3(BJ)": [8.3, 10.1, 11.3], "ωB97M-V": [8.1, 9.9, 11.2], "spread": [4.5, 3.6, 3.0]}}, "log10_share_of_sites_taken_if_it_did_not_react": {"r²SCAN+rVV10": [-5.5, -7.1, -8.2], "rev-vdW-DF2": [-5.9, -7.4, -8.5], "optB88-vdW": [-1.4, -3.8, -5.4], "HSE06-D3(BJ)": [-4.2, -6.0, -7.3], "ωB97M-V": [-3.9, -5.9, -7.1], "spread": [4.5, 3.6, 3.1]}}, "reactions": [{"equation": "O–H* + HfCp₂Me₂ → O–Hf(C₅H₅)₂Me* + CH₄"}, {"equation": "[C₄H₉O₃P]H* + HfCp₂Me₂ → [C₄H₉O₃P]Hf(C₅H₅)₂Me* + CH₄, where the inhibitor's group is in square brackets", "vibrations": "calculated and estimated", "over_its_transition_state_from_the_bound_molecule": {"log10_prefactor_per_second_at_250_C": 11.7, "arrhenius_activation_energy_eV_at_250_C": {"r²SCAN+rVV10": 0.64, "rev-vdW-DF2": 0.7, "optB88-vdW": 0.6, "HSE06-D3(BJ)": 0.73, "ωB97M-V": 0.63}, "log10_rate_constant_per_second": {"r²SCAN+rVV10": [4.0, 5.5, 6.5], "rev-vdW-DF2": [3.3, 4.9, 6.0], "optB88-vdW": [4.5, 5.9, 6.8], "HSE06-D3(BJ)": [3.0, 4.7, 5.8], "ωB97M-V": [4.2, 5.6, 6.6], "spread": [1.5, 1.2, 1.0]}}, "log10_reverse_rate_constant_per_second": {"r²SCAN+rVV10": [-20.3, -14.2, -10.0], "rev-vdW-DF2": [-19.3, -13.4, -9.3], "optB88-vdW": [-20.7, -14.5, -10.2], "HSE06-D3(BJ)": [-20.3, -14.2, -10.0], "ωB97M-V": [-20.8, -14.6, -10.3], "spread": [1.5, 1.2, 1.0]}, "desorption_of_its_by_product": {"log10_prefactor_per_second_at_250_C": 14.6, "arrhenius_activation_energy_eV_at_250_C": {"r²SCAN+rVV10": 0.18, "optB88-vdW": 0.3, "HSE06-D3(BJ)": 0.19, "ωB97M-V": 0.22}, "log10_rate_constant_per_second": {"r²SCAN+rVV10": [12.4, 12.9, "at once"], "rev-vdW-DF2": [12.7, "at once", "at once"], "optB88-vdW": [11.0, 11.7, 12.2], "HSE06-D3(BJ)": [12.4, 12.8, 13.1], "ωB97M-V": [12.0, 12.5, 12.8], "spread": [1.7, null, null]}}, "log10_chance_that_a_colliding_molecule_reacts_before_it_leaves": {"r²SCAN+rVV10": [-5.6, -5.7, -5.8], "rev-vdW-DF2": [-6.7, -6.6, -6.5], "optB88-vdW": [-1.0, -2.0, -2.6], "HSE06-D3(BJ)": [-5.3, -5.5, -5.6], "ωB97M-V": [-3.9, -4.3, -4.6], "spread": [5.7, 4.6, 3.9]}, "log10_rate_per_site_per_second_if_it_were_the_only_reaction": {"r²SCAN+rVV10": [-1.5, -1.6, -1.7], "rev-vdW-DF2": [-2.6, -2.5, -2.5], "optB88-vdW": [3.1, 2.1, 1.4], "HSE06-D3(BJ)": [-1.2, -1.4, -1.5], "ωB97M-V": [0.3, -0.2, -0.5], "spread": [5.7, 4.6, 3.9]}}]}}, "run_times": ["annealing of the layer with the learned potential PET-MAD and D3(BJ), 2 runs (165 to 181 atoms): 1,184 to 2,043 s each on 16 vCPUs (AMD EPYC).", "search for the precursor's poses on the layer with the learned potential PET-MAD and D3(BJ), 2 runs (194 to 210 atoms): 752 to 1,008 s each on 16 vCPUs (AMD EPYC, Intel Xeon).", "search for the precursor's reaction in the layer with the learned potential PET-MAD and D3(BJ), 4 runs (194 to 210 atoms): 2,391 to 5,002 s each on 16 vCPUs (AMD EPYC, Intel Xeon).", "r²SCAN+rVV10 relaxation of a molecule in our DFT code, with the learned potential PET-MAD choosing the steps (29 atoms): 43 s on 16 vCPUs (AMD EPYC).", "r²SCAN+rVV10 single point of a molecule in our DFT code, with a search for lower electronic states (29 atoms): 41 s on 16 vCPUs (AMD EPYC).", "r²SCAN+rVV10 relaxation in our DFT code, with the learned potential PET-MAD choosing the steps, 22 runs (165 to 210 atoms): 26 to 287 s each on 16 vCPUs (AMD EPYC, Intel Xeon).", "anneals by molecular dynamics, and relaxations with a learned potential, and not DFT, 5 runs (194 to 210 atoms): 157 to 199 s each on one shared H100.", "r²SCAN+rVV10 single point in our DFT code, with a search for lower electronic states, 14 runs (165 to 210 atoms): 103 to 368 s each on 16 vCPUs (AMD EPYC, Intel Xeon).", "r²SCAN+rVV10 held relaxation in our DFT code, with the learned potential PET-MAD choosing the steps (210 atoms): 157 s on 16 vCPUs (AMD EPYC).", "r²SCAN+rVV10 search for a saddle in our DFT code, with the learned potential PET-MAD choosing the steps, 6 runs (194 to 210 atoms): 142 to 392 s each on 16 vCPUs (AMD EPYC, Intel Xeon).", "r²SCAN+rVV10 relaxation of a molecule in our DFT code, with the learned potential PET-MAD choosing the steps (5 atoms): 27 s on 8 vCPUs (AMD EPYC).", "r²SCAN+rVV10 single point of a molecule in our DFT code, with a search for lower electronic states (5 atoms): 23 s on 8 vCPUs (AMD EPYC).", "rev-vdW-DF2 single point in our DFT code, with a search for lower electronic states, 2 runs (165 to 181 atoms): 64 to 302 s each on 16 vCPUs (AMD EPYC, Intel Xeon).", "optB88-vdW single point in our DFT code, with a search for lower electronic states, 2 runs (165 to 181 atoms): 86 to 213 s each on 16 vCPUs (AMD EPYC, Intel Xeon).", "HSE06-D3(BJ) single point in our DFT code, with a search for lower electronic states (181 atoms): 22 s on one H200.", "ωB97M-V single point in our DFT code, with a search for lower electronic states (181 atoms): 36 s on one H200.", "rev-vdW-DF2 single point of a molecule in our DFT code, with a search for lower electronic states (29 atoms): 24 s on 16 vCPUs (AMD EPYC).", "optB88-vdW single point of a molecule in our DFT code, with a search for lower electronic states (29 atoms): 30 s on 16 vCPUs (AMD EPYC).", "HSE06-D3(BJ) single point of a molecule in our DFT code, with a search for lower electronic states (29 atoms): 14 s on one H200.", "ωB97M-V single point of a molecule in our DFT code, with a search for lower electronic states (29 atoms): 17 s on one H200.", "rev-vdW-DF2 single point of a molecule in our DFT code, with a search for lower electronic states (5 atoms): 16 s on 8 vCPUs (AMD EPYC).", "optB88-vdW single point of a molecule in our DFT code, with a search for lower electronic states (5 atoms): 17 s on 8 vCPUs (AMD EPYC).", "HSE06-D3(BJ) single point of a molecule in our DFT code, with a search for lower electronic states (5 atoms): 14 s on 8 vCPUs (AMD EPYC).", "ωB97M-V single point of a molecule in our DFT code, with a search for lower electronic states (5 atoms): 60 s on 8 vCPUs (AMD EPYC).", "rev-vdW-DF2 single points on 5 structures in our DFT code, with a search for lower electronic states (210 atoms): 546 s on 16 vCPUs (AMD EPYC).", "optB88-vdW single points on 5 structures in our DFT code, with a search for lower electronic states (210 atoms): 327 s on 16 vCPUs (AMD EPYC).", "HSE06-D3(BJ) single points on 5 structures in our DFT code, with a search for lower electronic states (210 atoms): 2,488 s on 16 vCPUs (Intel Xeon).", "a run of our DFT code that needed more memory, 2 runs (189 to 210 atoms): 523 to 20,212 s each on 16 vCPUs (AMD EPYC, Intel Xeon).", "ωB97M-V single points on 5 structures in our DFT code, with a search for lower electronic states (210 atoms): 9,722 s on 32 vCPUs (Intel Xeon).", "r²SCAN+rVV10 force constants by finite differences in our DFT code, 13 runs (29 to 210 atoms): 299 to 3,094 s each on 16 vCPUs (AMD EPYC, Intel Xeon).", "HSE06-D3(BJ) single point in our DFT code, with a search for lower electronic states (165 atoms): 18 s on one H100.", "ωB97M-V single point in our DFT code, with a search for lower electronic states (165 atoms): 39 s on one H100.", "rev-vdW-DF2 single points on 7 structures in our DFT code, with a search for lower electronic states (194 atoms): 973 s on 16 vCPUs (Intel Xeon).", "optB88-vdW single points on 7 structures in our DFT code, with a search for lower electronic states (194 atoms): 947 s on 16 vCPUs (Intel Xeon).", "HSE06-D3(BJ) single points on 7 structures in our DFT code, with a search for lower electronic states (194 atoms): 3,239 s on 16 vCPUs (Intel Xeon).", "ωB97M-V single points on 7 structures in our DFT code, with a search for lower electronic states (194 atoms): 14,673 s on 32 vCPUs (Intel Xeon)."]}